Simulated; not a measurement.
{"material": "amorphous SiO₂/largely crystalline HfO₂ with an oxide layer of 75% Ac and 25% Pb", "family": "dipole layers between amorphous silica and largely crystalline hafnia", "design": {"dopant": "Pb", "codopant": "Ac", "share": 75}, "added_cations_1e14_per_cm2": {"Ac": 5.44, "Pb": 1.81}, "method": "Learned potentials made this structure. NEP89 quenched the two films, and PET-MAD relaxed them, and then, with every mass set to 25 u, melted the middle of the stack at 5000 K, held it at 3200 K for 4.5 ps, cooled it to 1400 K in 9 ps and then to 100 K, and relaxed it. r²SCAN at 500 eV (PAW, Γ point, dipole correction) then relaxed it for up to 12 steps, towards 0.12 eV/Å. Atoms tagged 0 stayed where the potentials put them, and those tagged 2 moved as one body. The undoped stacks' and crystalline oxides' values were calculated beforehand in the DFT code, with the same PAW files. A threshold shift is the vacuum step of a blank, which is the same stack with a layer of HfO₂, less this stack's.", "check_against_measurements": "This method missed its check: for six elements, differences between mean shifts were 0.32 V off, where 0.25 was allowed and predicting no change gives 0.44. That supports a large change's direction, and not its size. The other quantities are unchecked. No measured shift was compared for Ac. No measured shift was compared for Pb.", "limits": "There is no silicon channel, gate metal or fixed charge, and the layer was put at the interface by hand. The potentials have no explicit long-range electrostatics. PET-MAD's energies favour large dipoles more than r²SCAN's do, so it probably exaggerates differences between layers. The slab's free faces can set its gap. The melt's height is fixed by an assumed volume for each oxide, which the added thickness mostly repeats.", "note": "This is one small glass. Its step scatters from glass to glass by 0.6 to 1.2 V, depending on the layer, so only the mean of many is a prediction. A state's shares are as the DFT code divides it among the atoms, and another division would give other shares.", "zero_of_the_shifts": "The blank only adds HfO₂ to HfO₂, which should shift nothing, yet its vacuum step lies 0.26 ± 0.05 V from that of the stack with no layer, for an unknown cause. So the zero of these shifts is unsure by about that much, and those from the blank were mostly more negative than the measured ones.", "threshold_shift_of_all_cells_V": {"mean": -0.815, "standard_error": 0.072, "cells": 127, "mean_from_the_stack_with_no_layer": -0.549}, "r2SCAN": {"vacuum_step_hafnia_less_silica_eV": -0.533, "slab_gap_eV": 4.088, "highest_filled_state_shares": {"O": 0.96, "Si": 0.0, "Hf": 0.04, "Pb": 0.0, "Ac": 0.0}, "lowest_empty_state_shares": {"O": 0.46, "Si": 0.0, "Hf": 0.54, "Pb": 0.0, "Ac": 0.0}, "threshold_shift_V": -0.895, "largest_force_left_eV_per_angstrom": 0.091, "dopants": {"Ac": {"effective_coordination_number": 5.94, "oxygen_bond_angstrom": 2.549, "share_of_its_oxygens_on_Si": 0.62, "share_of_its_oxygens_on_Hf": 0.62}, "Pb": {"effective_coordination_number": 3.88, "oxygen_bond_angstrom": 2.407, "share_of_its_oxygens_on_Si": 0.67, "share_of_its_oxygens_on_Hf": 0.44}}, "Si_O_Si_bridges": 38, "oxygens_on_one_Si": 20, "O_O_bonds": 0}, "structure_from_the_learned_potentials": {"cell_angstrom": [10.5, 10.5, 30.0], "elements": "O Si Si Si O O O Si O O O Si Si O Si O Si Si Si O Si O O Si O O O Si Si O O O O O Si O O Si O O Si O O O O Si O O Si O O O O Si O Si O O O Si Si O O Si O O O O O O O O O O O O O O O Hf O O O Hf O O O Hf O O Hf O Hf O O O O Hf O O O Hf O O Hf O O Hf Hf Hf O O O Hf O Hf O O O O O Hf Hf Hf Hf O O O Hf Hf O O Hf O O O Hf Hf Hf O Hf O O O O Pb O O Ac O O O Ac Ac O Ac O Ac Pb O O Ac O", "tags": "0011110000011011100100011010011000111010011111001101010011111000110111101221211111121212122121112112222112212112212122121212211112221222112122211111111111111111111", "positions_angstrom": [[3.377, 3.662, 6.01], [4.443, 4.417, 6.993], [6.943, 6.351, 9.179], [4.89, 1.896, 11.97], [7.112, 7.303, 12.815], [10.224, 2.825, 12.345], [4.053, 10.207, 8.458], [3.452, 9.07, 7.455], [10.32, 10.194, 5.823], [0.429, 7.787, 7.106], [9.6, 4.135, 7.321], [3.891, 1.257, 14.776], [4.919, 9.978, 9.857], [0.727, 4.237, 5.366], [5.532, 7.079, 17.641], [4.674, 0.737, 10.889], [0.668, 7.511, 11.493], [1.226, 7.245, 8.455], [0.24, 4.218, 8.44], [4.291, 6.681, 13.907], [5.361, 7.169, 6.938], [0.87, 9.965, 8.278], [9.397, 2.346, 5.332], [8.061, 7.868, 11.693], [0.603, 1.312, 10.223], [4.699, 8.564, 6.551], [5.008, 4.259, 14.555], [9.644, 3.925, 5.734], [10.428, 0.563, 8.953], [1.484, 8.534, 12.435], [9.144, 10.196, 9.406], [4.219, 6.012, 6.871], [7.773, 5.666, 7.965], [6.551, 6.678, 5.946], [0.493, 2.755, 10.945], [4.8, 3.276, 11.075], [10.136, 3.724, 9.87], [0.819, 9.331, 6.778], [6.289, 2.152, 12.742], [2.749, 7.837, 8.293], [1.814, 3.294, 6.212], [7.884, 7.039, 10.276], [3.227, 10.364, 15.286], [3.806, 1.562, 13.157], [4.904, 6.017, 16.61], [2.354, 4.916, 11.622], [6.019, 4.172, 6.601], [0.948, 5.666, 8.551], [7.827, 0.039, 10.276], [6.502, 10.113, 9.457], [9.992, 1.498, 7.7], [9.64, 7.623, 12.1], [1.41, 1.772, 5.802], [4.604, 4.451, 9.99], [2.364, 9.515, 6.327], [7.235, 5.285, 6.456], [1.12, 5.947, 11.708], [1.936, 3.474, 10.998], [0.682, 7.788, 9.903], [0.109, 3.727, 18.169], [3.719, 5.236, 14.348], [4.112, 3.984, 8.518], [5.928, 7.349, 8.466], [10.37, 1.303, 6.118], [6.114, 5.133, 9.941], [2.614, 5.11, 15.552], [1.483, 3.366, 7.81], [7.948, 9.501, 11.577], [4.55, 8.65, 10.658], [1.425, 3.102, 17.429], [3.54, 5.479, 10.666], [8.346, 4.826, 5.339], [3.459, 5.66, 19.033], [3.345, 5.434, 22.85], [10.344, 0.183, 22.847], [6.608, 1.998, 18.592], [6.843, 7.961, 22.66], [5.129, 1.36, 20.981], [5.391, 1.332, 15.365], [6.804, 2.525, 20.492], [7.812, 4.335, 13.808], [8.364, 0.937, 20.948], [0.537, 1.276, 15.205], [10.345, 3.96, 24.236], [1.438, 1.082, 20.913], [8.593, 2.666, 24.607], [8.371, 0.263, 17.641], [1.594, 1.297, 23.13], [1.82, 6.402, 21.036], [5.093, 7.919, 24.616], [3.345, 3.959, 24.233], [7.947, 4.125, 20.257], [5.096, 1.296, 23.13], [9.593, 3.92, 16.865], [8.478, 6.963, 20.915], [6.741, 3.62, 16.58], [3.343, 2.708, 22.646], [1.839, 0.712, 16.671], [8.93, 8.888, 15.4], [1.598, 5.106, 24.667], [3.344, 0.181, 22.844], [8.594, 6.552, 23.147], [1.593, 2.666, 24.601], [2.938, 2.333, 15.543], [3.315, 7.712, 20.171], [8.594, 10.363, 24.664], [10.345, 5.436, 22.854], [7.899, 9.149, 21.014], [10.343, 9.216, 24.243], [9.667, 9.24, 17.229], [0.272, 5.059, 19.057], [5.094, 2.665, 24.602], [10.337, 2.712, 22.649], [6.819, 5.697, 20.43], [5.095, 5.105, 24.666], [10.242, 0.736, 19.946], [10.335, 7.963, 22.661], [8.592, 7.92, 24.622], [0.563, 0.203, 18.198], [6.843, 2.709, 22.647], [4.939, 6.572, 21.049], [8.594, 1.299, 23.133], [6.663, 2.887, 14.715], [5.096, 6.548, 23.144], [6.846, 3.958, 24.235], [9.763, 2.494, 18.904], [3.528, 9.614, 20.269], [9.674, 9.26, 20.054], [8.213, 2.356, 17.28], [3.344, 9.214, 24.239], [6.846, 5.434, 22.852], [1.595, 10.362, 24.661], [10.495, 6.944, 19.716], [5.093, 10.361, 24.662], [1.592, 7.92, 24.614], [8.596, 5.107, 24.668], [3.32, 1.06, 20.107], [3.469, 4.683, 20.708], [6.844, 9.214, 24.242], [5.417, 4.102, 20.592], [1.594, 6.549, 23.144], [6.845, 0.181, 22.847], [3.342, 7.959, 22.659], [6.657, 9.167, 19.682], [1.624, 7.875, 18.971], [3.888, 8.725, 12.778], [3.466, 0.934, 18.062], [7.912, 1.572, 10.684], [4.022, 3.79, 17.4], [2.776, 4.577, 13.135], [0.946, 9.342, 16.126], [6.41, 8.097, 16.707], [0.686, 3.55, 14.892], [5.832, 10.263, 17.696], [4.379, 8.043, 18.304], [7.913, 3.675, 11.566], [8.237, 1.844, 15.347], [10.244, 9.929, 13.925], [2.414, 7.444, 16.865], [3.04, 3.081, 19.721], [6.516, 6.256, 18.615], [6.853, 6.361, 14.942], [9.629, 7.438, 18.014]]}, "structure_after_r2SCAN": {"cell_angstrom": [10.5, 10.5, 30.0], "elements": "O Si Si Si O O O Si O O O Si Si O Si O Si Si Si O Si O O Si O O O Si Si O O O O O Si O O Si O O Si O O O O Si O O Si O O O O Si O Si O O O Si Si O O Si O O O O O O O O O O O O O O O Hf O O O Hf O O O Hf O O Hf O Hf O O O O Hf O O O Hf O O Hf O O Hf Hf Hf O O O Hf O Hf O O O O O Hf Hf Hf Hf O O O Hf Hf O O Hf O O O Hf Hf Hf O Hf O O O O Pb O O Ac O O O Ac Ac O Ac O Ac Pb O O Ac O", "tags": "0011110000011011100100011010011000111010011111001101010011111000110111101221211111121212122121112112222112212112212122121212211112221222112122211111111111111111111", "positions_angstrom": [[3.377, 3.662, 6.01], [4.443, 4.417, 6.993], [6.944, 6.356, 9.176], [4.848, 1.893, 11.942], [7.087, 7.264, 12.749], [10.211, 2.852, 12.312], [4.053, 10.207, 8.458], [3.452, 9.07, 7.455], [10.32, 10.194, 5.823], [0.429, 7.787, 7.106], [9.6, 4.135, 7.321], [3.714, 1.305, 14.709], [4.918, 9.972, 9.852], [0.727, 4.237, 5.366], [5.316, 7.145, 17.558], [4.679, 0.763, 10.829], [0.666, 7.514, 11.473], [1.226, 7.245, 8.455], [0.24, 4.218, 8.44], [4.174, 6.651, 13.8], [5.361, 7.169, 6.938], [0.87, 9.965, 8.278], [9.397, 2.346, 5.332], [8.06, 7.859, 11.67], [0.602, 1.315, 10.213], [4.699, 8.564, 6.551], [4.878, 4.257, 14.528], [9.644, 3.925, 5.734], [10.428, 0.563, 8.953], [1.524, 8.498, 12.409], [9.148, 10.184, 9.391], [4.219, 6.012, 6.871], [7.773, 5.666, 7.965], [6.551, 6.678, 5.946], [0.462, 2.77, 10.912], [4.799, 3.293, 11.066], [10.089, 3.711, 9.835], [0.819, 9.331, 6.778], [6.237, 2.105, 12.732], [2.749, 7.837, 8.293], [1.814, 3.294, 6.212], [7.924, 7.025, 10.244], [3.032, 10.415, 15.196], [3.714, 1.564, 13.075], [4.696, 6.084, 16.527], [2.312, 4.911, 11.559], [6.019, 4.172, 6.601], [0.948, 5.666, 8.551], [7.813, 0.018, 10.246], [6.495, 10.072, 9.422], [9.992, 1.498, 7.7], [9.644, 7.647, 12.089], [1.41, 1.772, 5.802], [4.59, 4.468, 9.99], [2.364, 9.515, 6.327], [7.235, 5.285, 6.456], [1.074, 5.937, 11.648], [1.904, 3.491, 10.885], [0.672, 7.806, 9.885], [-0.044, 3.752, 18.11], [3.592, 5.224, 14.286], [4.112, 3.984, 8.518], [5.928, 7.349, 8.466], [10.37, 1.303, 6.118], [6.096, 5.15, 9.93], [2.448, 5.139, 15.453], [1.483, 3.366, 7.81], [7.924, 9.484, 11.542], [4.527, 8.656, 10.654], [1.235, 3.061, 17.36], [3.515, 5.496, 10.635], [8.346, 4.826, 5.339], [3.239, 5.734, 18.929], [3.106, 5.522, 22.762], [10.105, 0.271, 22.759], [6.349, 2.077, 18.496], [6.605, 8.05, 22.571], [4.884, 1.431, 20.908], [5.201, 1.402, 15.339], [6.553, 2.584, 20.394], [7.737, 4.309, 13.777], [8.118, 1.019, 20.867], [0.364, 1.302, 15.152], [10.106, 4.048, 24.147], [1.218, 1.159, 20.851], [8.354, 2.755, 24.519], [8.224, 0.343, 17.688], [1.356, 1.385, 23.041], [1.601, 6.457, 20.962], [4.855, 8.007, 24.527], [3.106, 4.047, 24.144], [7.707, 4.174, 20.147], [4.857, 1.384, 23.041], [9.435, 3.979, 16.825], [8.249, 7.011, 20.846], [6.609, 3.726, 16.513], [3.104, 2.796, 22.558], [1.66, 0.804, 16.638], [8.807, 8.916, 15.432], [1.36, 5.195, 24.578], [3.106, 0.269, 22.756], [8.356, 6.64, 23.058], [1.355, 2.754, 24.512], [2.757, 2.392, 15.441], [3.098, 7.79, 20.081], [8.356, 10.451, 24.575], [10.106, 5.524, 22.766], [7.664, 9.223, 20.922], [10.105, 9.304, 24.154], [9.507, 9.298, 17.241], [0.137, 5.09, 18.988], [4.856, 2.753, 24.513], [10.098, 2.8, 22.56], [6.587, 5.749, 20.347], [4.856, 5.194, 24.577], [10.022, 0.799, 19.886], [10.097, 8.051, 22.572], [8.353, 8.008, 24.533], [0.409, 0.296, 18.186], [6.604, 2.798, 22.559], [4.708, 6.646, 20.97], [8.355, 1.388, 23.044], [6.554, 2.898, 14.688], [4.858, 6.636, 23.055], [6.607, 4.047, 24.146], [9.582, 2.568, 18.884], [3.3, 9.685, 20.162], [9.441, 9.32, 19.963], [8.035, 2.431, 17.276], [3.106, 9.303, 24.15], [6.608, 5.523, 22.763], [1.357, 10.45, 24.572], [10.284, 6.968, 19.647], [4.855, 10.45, 24.573], [1.353, 8.008, 24.525], [8.358, 5.196, 24.579], [3.089, 1.129, 20.017], [3.214, 4.764, 20.601], [6.606, 9.302, 24.153], [5.178, 4.169, 20.492], [1.356, 6.637, 23.055], [6.607, 0.27, 22.759], [3.104, 8.047, 22.57], [6.434, 9.226, 19.597], [1.394, 7.938, 18.919], [3.881, 8.708, 12.788], [3.311, 1.018, 17.987], [7.882, 1.554, 10.624], [3.92, 3.811, 17.313], [2.707, 4.524, 13.058], [0.808, 9.385, 16.167], [6.217, 8.139, 16.634], [0.494, 3.595, 14.829], [5.616, 10.323, 17.551], [4.157, 8.107, 18.211], [7.829, 3.667, 11.522], [8.064, 1.842, 15.388], [10.228, 9.869, 13.94], [2.212, 7.41, 16.822], [2.825, 3.149, 19.639], [6.284, 6.325, 18.549], [6.695, 6.36, 14.911], [9.438, 7.453, 17.959]]}, "run_times": ["melt and quench of 2 cells with the learned potential PET-MAD, 64 runs (163 atoms): 2,033 to 6,212 s each on 4 vCPUs (AMD EPYC, Intel Xeon).", "r²SCAN relaxation, 128 runs (163 atoms): 341 to 1,994 s each on 16 vCPUs (AMD EPYC, Intel Xeon).", "HSE06 single point, 4 runs (163 atoms): 802 to 1,280 s each on 16 vCPUs (AMD EPYC, Intel Xeon)."]}